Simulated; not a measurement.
{"formula": "Ag2CuMnO4", "space_group": "P2/m", "property": "electronic permittivity and Born charges", "method": {"name": "HSE06 perturbation theory, with the ions held, on the structure from r²SCAN+U (U = 1.7 eV on Mn), in its magnetic order", "program": "dft", "known_error": "In our tests of HSE06 on 15 magnetic insulators, beside four in which it gave no value or didn't finish, the electronic permittivity was typically 6% from the measured one, and no crystal's mean error was much over 10%, except in two compounds of Eu, whose values were 20 and 51% too high."}, "notes": ["The indices and the reflectance, at normal incidence, hold well below the gap and above the vibrations, and the polarisability is by Clausius and Mossotti's relation. A single permittivity is a mean over directions, and the single index and the reflectance follow from the mean electronic permittivity. The principal indices are listed lowest first, and the birefringence is their spread.", "Tensors have x along a and y in the plane of a and b, and a Born tensor is that of the atom at its site's listed position, with a row for each direction of the field. An element's sites are numbered in the structure's order.", "The structure's stability wasn't tested in HSE06.", "The remaining notes are on the crystal's structure and ground state.", "r²SCAN binds monovalent Cu in oxides too weakly against divalent Cu and the metal, by about 0.1 eV for each Cu atom in our test against measurement. So it makes Cu₂O unstable against CuO and Cu, though the real one is stable.", "r²SCAN+U can choose the wrong magnetic order, or give one to a crystal that really has none."], "caution": "Some of these results are doubtful; see the notes after them.", "values": {"electronic_permittivity": 6.79, "refractive_index": 2.61, "principal_refractive_indices": [2.485, 2.598, 2.73], "birefringence": 0.245, "reflectance_below_the_gap": 0.198, "electronic_polarisability_Å3_per_formula_unit": 15.1, "electronic_permittivity_tensor": [[6.7, 0, 0.15], [0, 7.45, 0], [0.15, 0, 6.22]], "born_charges_e": [{"site": "Ag1", "mean": 1.18, "tensor": [[0.66, 0, 0.37], [0, 0.77, 0], [0.13, 0, 2.1]]}, {"site": "Ag2", "mean": 1.09, "tensor": [[0.72, 0, -0.23], [0, 0.64, 0], [-0.31, 0, 1.9]]}, {"site": "Cu", "mean": 2.04, "tensor": [[2.59, 0, -0.6], [0, 2.45, 0], [-0.41, 0, 1.07]]}, {"site": "Mn", "mean": 4.32, "tensor": [[4.14, 0, 0.85], [0, 6.09, 0], [0.72, 0, 2.72]]}, {"site": "O1", "mean": -2.03, "tensor": [[-2.73, 0, -0.46], [0, -1.6, 0], [-0.57, 0, -1.78]]}, {"site": "O2", "mean": -2.27, "tensor": [[-1.33, 0, 0.26], [0, -3.38, 0], [0.51, 0, -2.11]]}]}, "structure": {"cell": {"a": 5.434, "b": 2.9, "c": 6.46, "beta": 109.58}, "sites": [["Ag", "1a", 0, 0, 0], ["Ag", "1e", 0.5, 0.5, 0], ["Cu", "1f", 0, 0.5, 0.5], ["Mn", "1g", 0.5, 0, 0.5], ["O", "2m", 0.1261, 0, 0.353], ["O", "2n", 0.4552, 0.5, 0.6742]], "relaxed_in": "r²SCAN+U (U = 1.7 eV on Mn)", "starting_structure": "a calculated one from the Materials Project"}, "ground_state": {"method": "r²SCAN+U", "program": "dft", "energy_above_hull_meV_per_atom": 5, "magnetic_order": "antiferromagnetic", "kind_of_order_is_decided_in_this_method": false}, "notes_on_the_results": {"notes": ["Where the gap without exact exchange is narrow or closed, as it is here, HSE06's electronic permittivity can be far off.", "The remaining notes are on the crystal's structure and ground state.", "The crystal lies 5 meV per atom above another structure of this formula, one from our own calculations in space group C2/m.", "The magnetic order is undecided, since the lowest states are too close to rank with confidence.", "The gap depends on the order: in r²SCAN+U and on the same k-points, another state, with a net moment of 2.0 μB per formula unit, has no gap.", "The crystal has moments on Cu, which has no U, and in our tests on such compounds the gap in r²SCAN+U was typically a third of HSE06's."]}, "run_times": {"this_property": ["HSE06 single point (16 atoms, 40 k-points, spin-polarised): 8.2 min on 16 vCPUs (Intel Xeon).", "HSE06 DFPT permittivity and Born charges with their ground state (16 atoms, 40 k-points, further k-points of its own for the field's response, spin-polarised): 8.7 min on 32 vCPUs (AMD EPYC).", "Together these used 6.8 vCPU-hours."]}}